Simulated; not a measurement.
{"formula": "AgGe2As3", "space_group": "Cc", "property": "lattice thermal conductivity", "of": {"temperature_K": 300}, "method": {"name": "the phonons' Boltzmann equation with three-phonon, four-phonon and isotope scattering but none by electrons, and wave-like tunnelling between branches, on forces from r²SCAN", "program": "The DFT code, phono3py 4.13 and FourPhonon 1.3, with our own scripts for the force constants", "known_error": "In our test of r²SCAN near 300 K on 44 crystals that are bonded in three dimensions, it lay typically 13% above single crystals' measured values and 50% above polycrystals', and one in ten was off by a factor of 2. None of those was a metal or a magnet, or held hydrogen."}, "notes": ["The crystal is taken as perfectly ordered, and any mixing of its elements on one kind of site, as in a solid solution, would usually lower the conductivity, and greatly if their masses differ widely.", "The conductivity is a mean over directions, for the perfect lattice as it is at 0 K, whether or not that survives to this temperature.", "The force constants were fitted to the forces in 142 randomly displaced supercells, without the long-range forces of Born charges, which need a gap.", "In r²SCAN the crystal has no gap, or one of under 0.1 eV. Heat that electrons carry, which is most of a good metal's, is left out, and so is their scattering of phonons. In our test, InAs, InSb and black phosphorus, whose calculated gaps are under 0.1 eV, came within 13% of their measured conductivities. Cu, TiC and θ-TaN came within 15% of the lattice's part in published calculations that have that scattering, but W was 4 times as high. Al was about 2 to 3.5 times as high as published even without it. TiN, HfN, TaC and NbC, which were checked for their high values, were 4 to 9 times as high as published lattice parts.", "The strongest bonds set the cubic forces' share, which says little of a loosely held atom.", "The carriers' medians are weighted by the heat that each mode carries, and that of the free path needn't be the product of the other two. These medians follow whichever modes still carry the heat, so more scattering can raise them.", "Branches are counted from the lowest at each wavevector.", "The phonons' mesh has 810 wavevectors, and a listed mode's share of the heat is that of all its equivalent wavevectors together. The modes nearest Γ also stand for the longer waves that the mesh misses, so their shares, and those of the lowest frequencies, depend on the mesh.", "Tunnelling between branches is in the conductivity, and is left out of the shares of the heat and of the medians.", "This cell is nearly made up of copies of a smaller one, whose branches it folds together, so tunnelling's share isn't settled. In our test, on structures that a learned potential relaxed and with its forces, practically pure MgO, Si and AlN in cells of 16 to 64 atoms got 11 to 25% less conductivity than in their own cells, and up to 22% of it counted as tunnelling, against under 1%.", "An element's sites are numbered in the order in which the structure lists them.", "The heat capacity and the diffusivity too are the vibrations' alone.", "The supercells' electrons are smeared by 0.2 eV, which weakens any anomaly that comes from the Fermi surface.", "Wavevectors q are in the reciprocal axes of the conventional cell."], "structure": {"cell": {"a": 7.02, "b": 12.305, "c": 6.979, "beta": 107.91}, "sites": [["Ag", "4a", 0, 0.0816, 0], ["Ge", "4a", 0.0047, 0.2552, 0.5014], ["Ge", "4a", 0.4807, 0.0839, 0.4984], ["As", "4a", 0.1179, 0.422, 0.3728], ["As", "4a", 0.1223, 0.0931, 0.3806], ["As", "4a", 0.1274, 0.2554, 0.8802]], "relaxed_in": "r²SCAN", "starting_structure": "a calculated one from the Alexandria database"}, "values": {"conductivity_W_per_m_K": 4.0, "conductivity_by_axis_W_per_m_K": {"a": 4.5, "b": 3.6, "c": 3.9}, "isotopically_pure_conductivity_W_per_m_K": 4.0, "conductivity_in_100_nm_grains_W_per_m_K": 2.1, "conductivity_by_axis_within_one_100_nm_grain_W_per_m_K": {"a": 2.2, "b": 1.8, "c": 2.2}, "frequency_below_which_heat_is_carried_in_100_nm_grains_cm-1": {"50%": 48, "90%": 115}, "percent_of_heat_by_the_lowest_three_branches_in_100_nm_grains": 48, "lattice_thermal_diffusivity_mm2_per_s": 2.4, "isochoric_heat_capacity_MJ_per_m3_K": 1.64, "heat_carriers": {"median_free_path_nm": 120, "median_speed_km_per_s": 2.1, "median_lifetime_ps": 48, "percent_of_heat_capacity_that_carries_half_the_heat": 0.4}, "frequency_below_which_heat_is_carried_cm-1": {"50%": 29, "90%": 95}, "percent_of_heat_by_frequency_cm-1": {"0 to 20": 25, "20 to 40": 43, "40 to 60": 10, "60 to 80": 8, "80 to 100": 6, "100 to 120": 4, "over 120": 4}, "percent_of_heat_by_branch": {"1": 26, "2": 26, "3": 18, "4": 3, "5": 3, "6": 2, "7 to 36": 21}, "modes_that_carry_the_most_heat": [{"branch": 3, "at": "q = (0, 1/5, 0)", "equivalent_wavevectors": 2, "frequency_cm-1": 24, "speed_km_per_s": 4.3, "lifetime_ps": 120, "percent_of_heat": 4.0}, {"branch": 3, "at": "q = (1/9, 0, 0)", "equivalent_wavevectors": 2, "frequency_cm-1": 25, "speed_km_per_s": 4.4, "lifetime_ps": 99, "percent_of_heat": 3.2}, {"branch": 2, "at": "q = (1/9, 0, 0)", "equivalent_wavevectors": 2, "frequency_cm-1": 13, "speed_km_per_s": 2.3, "lifetime_ps": 350, "percent_of_heat": 3.1}, {"branch": 3, "at": "q = (1/9, 0, −1/9)", "equivalent_wavevectors": 2, "frequency_cm-1": 26, "speed_km_per_s": 3.8, "lifetime_ps": 110, "percent_of_heat": 2.6}, {"branch": 1, "at": "q = (1/9, 0, 0)", "equivalent_wavevectors": 2, "frequency_cm-1": 11, "speed_km_per_s": 2.2, "lifetime_ps": 300, "percent_of_heat": 2.4}, {"branch": 2, "at": "q = (1/9, 1/5, 0)", "equivalent_wavevectors": 4, "frequency_cm-1": 19, "speed_km_per_s": 2.4, "lifetime_ps": 140, "percent_of_heat": 2.3}, {"branch": 3, "at": "q = (1/9, 1/5, 0)", "equivalent_wavevectors": 4, "frequency_cm-1": 33, "speed_km_per_s": 4.0, "lifetime_ps": 49, "percent_of_heat": 2.3}, {"branch": 1, "at": "q = (0, 1/5, 1/9)", "equivalent_wavevectors": 4, "frequency_cm-1": 16, "speed_km_per_s": 2.3, "lifetime_ps": 140, "percent_of_heat": 2.2}], "heat_capacity_weighted_anharmonic_linewidth_percent_of_frequency": 1.6, "cubic_forces_at_classical_thermal_displacements_percent_of_harmonic": 18, "four_phonon_percent_of_heat_carrying_phonons_scattering": 12, "tunnelling_percent_of_conductivity": null}, "ground_state": {"method": "r²SCAN", "program": "dft", "energy_above_hull_meV_per_atom": 73, "magnetic_order": "none"}, "notes_on_the_results": {"notes": ["The conductivity would be 14% higher without four-phonon scattering, and 1% lower in the relaxation-time approximation.", "Our own correction for the longest sound waves, which phono3py's mesh samples poorly, gives 16% of the conductivity.", "The grains' walls are taken to scatter every phonon. The conductivity in grains includes 0.12 W/(m K) of tunnelling, which was calculated again with the walls' scattering added to the modes' widths. The values by axis within one grain include tunnelling.", "Tunnelling isn't calculated again for the mean values without four-phonon scattering and with one isotope of each element, but is held at 0.12 W/(m K).", "By the fitted force constants, the lowest optical mode at Γ is 37 cm⁻¹, moving the atoms mostly along b, with 50% of its kinetic energy on Ag, 38% on As (23% on As2) and 13% on Ge; and the lowest mode of the waves that double the cell, at q = (0, 0, 1/2), is 36 cm⁻¹, with 42% of its kinetic energy on As (15% on As2 and 14% on As3), 34% on Ag and 24% on Ge (12% on Ge1 and 12% on Ge2). Under 40 cm⁻¹ the fit can be off by tens of cm⁻¹, and can hide a weak instability. A mode can be low because its atoms are heavy, so these shares needn't show which atom is held most loosely.", "A separate calculation of its harmonic spectrum, by frozen waves, found no imaginary mode at its own wavevectors."]}, "run_times": {"this_property": ["Drawing of randomly displaced supercells: 2 s on 4 vCPUs (AMD EPYC).", "r²SCAN single point, 146 runs: from 11 s (36 atoms, 24 k-points) to 2.9 min (60 atoms, 16 k-points) on 16 vCPUs, summing to 1.9 h.", "phono3py and FourPhonon, phonon Boltzmann transport with three-phonon scattering and randomly sampled four-phonon processes, after a fit of force constants to given forces (12 atoms, 810 three-phonon q-points): 8.3 min on 16 vCPUs (AMD EPYC).", "Together these used 32 vCPU-hours."]}}